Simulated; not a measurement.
{"formula": "Ba2Sr2Bi2O", "space_group": "I4/mmm", "property": "electric field gradients and quadrupole couplings", "method": {"name": "r²SCAN+rVV10", "program": "dft", "known_error": "In our tests on 74 crystals, 83 quadrupole couplings of various elements lay typically 10% from the measured ones, and within 25% four times in five, though small ones can be far off."}, "notes": ["The gradients are for atoms at rest. Vzz is the tensor's principal value of largest size. A coupling is the size of eQVzz/h, for the isotope's tabulated quadrupole moment Q (Stone, IAEA, INDC(NDS)-0833, 2021, and for Bi arXiv:2503.19488). The gradients are calculated with harder PAW data than usual, which can change the gradients at elements other than Bi by about a tenth.", "Spin–orbit coupling is left out, which can move the gradients at and beside Bi. In our tests it moved some heavy elements' by next to nothing, and Bi's in Bi₂Se₃ by over half.", "The remaining notes are on the crystal's structure and ground state.", "The ground state's two gaps alone don't show whether spin–orbit coupling has inverted the bands.", "Without spin–orbit coupling, the gap in r²SCAN+rVV10 of a compound of Pb, Bi or Po can be far wider than the real one, as it is in PbTe and Bi₂Te₃.", "With spin–orbit coupling a gap in r²SCAN+rVV10 is usually too narrow, unless the bands are inverted, so it needn't be nearer the real one than the gap without."], "values": {"sites": {"Ba": {"Vzz_1e21_V_per_m2": -0.098, "asymmetry": 0.0, "isotope": "137Ba", "quadrupole_coupling_size_MHz": 0.559, "highest_NQR_line_MHz": 0.279}, "Sr": {"Vzz_1e21_V_per_m2": -9.24, "asymmetry": 0.12, "isotope": "87Sr", "quadrupole_coupling_size_MHz": 68.2, "highest_NQR_line_MHz": 11.4}, "Bi": {"Vzz_1e21_V_per_m2": -0.29, "asymmetry": 0.0, "Vzz_axis": "along c (towards a neighbouring Ba)", "isotope": "209Bi", "quadrupole_coupling_size_MHz": 3.0, "highest_NQR_line_MHz": 0.5}, "O": {"Vzz_1e21_V_per_m2": 2.43, "asymmetry": 0.0, "isotope": "17O", "quadrupole_coupling_size_MHz": 1.51, "highest_NQR_line_MHz": 0.452}}}, "structure": {"cell": {"a": 5.103, "c": 18.11}, "sites": [["Ba", "4e", 0, 0, 0.1662], ["Sr", "4c", 0, 0.5, 0], ["Bi", "4e", 0, 0, 0.3664], ["O", "2a", 0, 0, 0]], "relaxed_in": "r²SCAN+rVV10", "starting_structure": "a calculated one, made by putting other elements into a structure from the Materials Project or the Crystallography Open Database and relaxing it with the learned potential PET-OMat"}, "ground_state": {"method": "r²SCAN+rVV10", "program": "dft", "energy_above_hull_meV_per_atom": 0, "magnetic_order": "none"}, "notes_on_the_results": {"notes": ["By Löwdin's projections, Bi's p orbital along the axis of Vzz holds 1.34 electrons, and the two across it 1.32 each on average. These counts move charge from anions to cations, so they compare only between sites with like neighbours, and to about 0.03 electron. In our tests an imbalance of under 0.2 electron followed the gradient poorly."]}, "run_times": {"this_property": ["r²SCAN+rVV10 single point with electric field gradients (7 atoms, 200 k-points, 800 eV cutoff): 44 s on 4 vCPUs (AMD EPYC).", "r²SCAN+rVV10 single point (7 atoms, 200 k-points): 13 s on 4 vCPUs (AMD EPYC).", "Together these used 3.8 vCPU-minutes."]}}